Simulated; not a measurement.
{"formula": "LiTl2SbO6", "space_group": "R3", "property": "spin–orbit splittings at the band edges", "method": {"name": "r²SCAN with spin–orbit coupling", "program": "dft", "known_error": "In our tests on 11 semiconductors with no atom heavier than tellurium, r²SCAN's split-off energies were typically 5% under the measured ones (in Carrier and Wei, arXiv:cond-mat/0403409), while its gaps are usually too narrow, and its spin splittings have had only one test against measurement (Sakano et al., arXiv:1205.3005)."}, "notes": ["The bands, and so the gap, were made self-consistent with spin–orbit coupling, with no atom moved.", "The remaining notes are on the crystal's structure and ground state.", "The gap in r²SCAN is typically 20 to 30% too narrow, by our tests."], "caution": "Some of these results are doubtful; see the notes after them.", "values": {"r²SCAN_gap_without_the_coupling_eV": 1.12, "r²SCAN_gap_with_the_coupling_eV": 1.09, "valence_top_at": "Γ", "conduction_bottom_at": "Γ", "valence_spin_splitting_meV": 0, "valence_spin_splitting_coefficient_α_eV_Å": "under 0.05", "conduction_spin_splitting_meV": 0, "conduction_spin_splitting_coefficient_α_eV_Å": 0.07}, "structure": {"cell": {"a": 5.495, "c": 14.312}, "sites": [["Li", "3a", 0, 0, 0], ["Tl", "3a", 0, 0, 0.2307], ["Tl", "3a", 0, 0, 0.7342], ["Sb", "3a", 0, 0, 0.5156], ["O", "9b", 0.0301, 0.7311, 0.6044], ["O", "9b", 0.0518, 0.3373, 0.1106]], "relaxed_in": "r²SCAN", "starting_structure": "a calculated one from the Alexandria database"}, "ground_state": {"method": "r²SCAN", "program": "dft", "energy_above_hull_meV_per_atom": 29, "magnetic_order": "none"}, "notes_on_the_results": {"notes": ["r²SCAN's gap with the coupling, 1.09 eV, is well under HSE06's with spin–orbit coupling, 1.96, which can make the spin splittings many times too large.", "Without the coupling, neither edge is a threefold level that lies clear of the other bands, so no split-off energy is given.", "Spins at the valence edge: the band's two branches lie within 1 meV of each other. Near Γ they have no splitting that is linear in k, or one with a coefficient under 0.05 eV Å. The fit gives about 0.018, which is too small to be resolved here.", "Spins at the conduction edge: the band's two branches lie within 1 meV of each other. Near Γ they part by 2αk, with a linear coefficient α of 0.07 eV Å across [0 0 1] and next to nothing along it. The spins circle round the point at right angles to k, in Rashba's pattern. Their component along any one axis makes up at most 50% of their squared length, with each direction of k weighted by its splitting squared. Rashba's pattern makes up 100% of the spins' squared length, with the same weights."]}, "run_times": {"this_property": ["r²SCAN+SOC single point with band energies (10 atoms, 98 k-points, with a search for the band edges over many further k-points): 11 s on 16 vCPUs (AMD EPYC)."]}}